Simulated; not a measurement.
{"material": "amorphous SiO₂/largely crystalline HfO₂ with an oxide layer of 75% Lu and 25% Ba", "family": "dipole layers between amorphous silica and largely crystalline hafnia", "design": {"dopant": "Lu", "codopant": "Ba", "share": 25}, "added_cations_1e14_per_cm2": {"Ba": 1.81, "Lu": 5.44}, "method": "Learned potentials made this structure. NEP89 quenched the two films, and PET-MAD relaxed them, and then, with every mass set to 25 u, melted the middle of the stack at 5000 K, held it at 3200 K for 4.5 ps, cooled it to 1400 K in 9 ps and then to 100 K, and relaxed it. r²SCAN at 500 eV (PAW, Γ point, dipole correction) then relaxed it for up to 12 steps, towards 0.12 eV/Å. Atoms tagged 0 stayed where the potentials put them, and those tagged 2 moved as one body. The undoped stacks' and crystalline oxides' values were calculated beforehand in the DFT code, with the same PAW files. A threshold shift is the vacuum step of a blank, which is the same stack with a layer of HfO₂, less this stack's.", "check_against_measurements": "This method missed its check: for six elements, differences between mean shifts were 0.32 V off, where 0.25 was allowed and predicting no change gives 0.44. That supports a large change's direction, and not its size. The other quantities are unchecked. No measured shift was compared for Ba. No measured shift was compared for Lu.", "limits": "There is no silicon channel, gate metal or fixed charge, and the layer was put at the interface by hand. The potentials have no explicit long-range electrostatics. PET-MAD's energies favour large dipoles more than r²SCAN's do, so it probably exaggerates differences between layers. The slab's free faces can set its gap. The melt's height is fixed by an assumed volume for each oxide, which the added thickness mostly repeats.", "note": "This is one small glass. Its step scatters from glass to glass by 0.6 to 1.2 V, depending on the layer, so only the mean of many is a prediction. A state's shares are as the DFT code divides it among the atoms, and another division would give other shares.", "zero_of_the_shifts": "The blank only adds HfO₂ to HfO₂, which should shift nothing, yet its vacuum step lies 0.26 ± 0.05 V from that of the stack with no layer, for an unknown cause. So the zero of these shifts is unsure by about that much, and those from the blank were mostly more negative than the measured ones.", "threshold_shift_of_all_cells_V": {"mean": -0.548, "standard_error": 0.073, "cells": 128, "mean_from_the_stack_with_no_layer": -0.284}, "r2SCAN": {"vacuum_step_hafnia_less_silica_eV": -0.426, "slab_gap_eV": 3.801, "highest_filled_state_shares": {"O": 0.87, "Si": 0.01, "Hf": 0.01, "Lu": 0.12, "Ba": 0.0}, "lowest_empty_state_shares": {"O": 0.65, "Si": 0.13, "Hf": 0.06, "Lu": 0.14, "Ba": 0.03}, "threshold_shift_V": -0.969, "largest_force_left_eV_per_angstrom": 0.786, "dopants": {"Ba": {"effective_coordination_number": 5.68, "oxygen_bond_angstrom": 2.746, "share_of_its_oxygens_on_Si": 0.54, "share_of_its_oxygens_on_Hf": 0.38}, "Lu": {"effective_coordination_number": 4.65, "oxygen_bond_angstrom": 2.162, "share_of_its_oxygens_on_Si": 0.52, "share_of_its_oxygens_on_Hf": 0.52}}, "Si_O_Si_bridges": 41, "oxygens_on_one_Si": 14, "O_O_bonds": 0}, "structure_from_the_learned_potentials": {"cell_angstrom": [10.5, 10.5, 29.0], "elements": "O O Si O Si O O O O O Si Si O O O O O O O Si O O Si O O O O O Si O O O O Si O Si O Si O O Si O O O Si O O O Si O Si Si Si Si Si O O O O O O O O O Si Si Si Si O Si O Si O O O Hf O O O O O O O Hf Hf O O O O O Hf Hf O O O O O O Hf Hf O O Hf O Hf O O Hf Hf O Hf Hf O O Hf O Hf O O Hf O O O O O O Hf O Hf O O Hf O O O Hf O Hf Hf O O Hf Hf O O Lu O O Ba O O O Lu O Ba Lu O O O Lu Lu Lu O", "tags": "1110110010000111110001001100101010111010100110110100000000110000011111112122121211122221112122111121111112211221122212222121222211221112112221121111111111111111111", "positions_angstrom": [[2.286, 3.829, 11.995], [10.356, 4.749, 9.517], [2.334, 0.478, 9.331], [2.556, 7.418, 8.581], [3.683, 7.228, 15.317], [3.59, 8.221, 16.629], [2.048, 0.667, 7.754], [3.734, 3.728, 5.82], [1.32, 9.682, 9.706], [0.396, 8.59, 7.537], [4.088, 7.032, 8.231], [5.14, 9.681, 6.702], [4.251, 5.845, 7.143], [2.327, 7.674, 14.545], [8.092, 10.026, 15.139], [0.352, 5.678, 12.024], [0.41, 7.345, 9.968], [4.538, 8.051, 11.772], [7.866, 5.01, 7.432], [4.957, 4.532, 6.505], [5.914, 10.472, 7.903], [8.134, 0.05, 9.332], [1.022, 4.642, 8.394], [4.654, 8.32, 7.441], [6.592, 1.881, 10.56], [9.665, 8.215, 16.335], [7.579, 8.41, 7.732], [7.849, 2.363, 8.171], [0.962, 4.32, 12.74], [9.134, 9.117, 5.66], [8.145, 4.228, 12.095], [1.551, 3.405, 7.482], [7.102, 4.399, 9.76], [1.189, 8.236, 8.885], [5.938, 3.021, 13.071], [10.242, 6.015, 10.548], [6.435, 8.689, 10.014], [7.139, 3.821, 8.251], [4.26, 2.808, 10.866], [9.204, 5.132, 5.288], [2.733, 3.262, 10.543], [6.347, 9.361, 5.626], [3.873, 10.435, 6.029], [2.35, 4.475, 9.478], [9.678, 9.619, 15.516], [7.524, 7.031, 5.545], [6.382, 6.276, 11.552], [1.895, 1.879, 10.117], [2.306, 0.413, 6.17], [3.718, 0.023, 9.93], [7.704, 5.474, 5.883], [7.001, 9.549, 8.727], [0.225, 5.644, 5.676], [2.143, 3.384, 5.941], [7.676, 8.526, 6.107], [5.615, 3.677, 7.722], [6.231, 4.824, 5.476], [2.024, 1.841, 5.437], [4.899, 6.631, 9.532], [9.132, 2.176, 10.556], [0.423, 7.21, 5.22], [0.58, 5.734, 7.27], [1.295, 9.807, 5.505], [1.266, 4.502, 5.112], [0.193, 8.676, 5.945], [5.582, 7.473, 10.749], [7.529, 5.291, 11.025], [7.893, 1.622, 9.65], [8.695, 6.353, 10.676], [8.923, 2.806, 12.072], [5.378, 0.708, 12.506], [5.5, 2.184, 11.762], [9.141, 6.849, 22.054], [2.132, 5.273, 18.176], [7.391, 9.602, 23.827], [5.644, 8.313, 23.448], [3.946, 0.343, 20.231], [2.145, 4.329, 21.864], [3.85, 5.414, 20.225], [3.895, 1.919, 23.886], [3.684, 2.932, 19.401], [3.842, 0.894, 15.987], [1.7, 7.916, 18.806], [9.147, 3.07, 23.452], [0.392, 0.485, 22.353], [5.649, 4.321, 21.867], [0.397, 1.919, 23.881], [5.54, 2.929, 17.799], [0.365, 10.485, 20.046], [7.379, 0.354, 20.286], [9.142, 8.314, 23.446], [8.947, 9.632, 19.757], [3.888, 9.603, 23.822], [7.392, 7.161, 23.874], [5.781, 0.336, 18.094], [5.698, 5.634, 18.315], [0.518, 2.825, 19.669], [7.158, 8.346, 19.929], [7.393, 5.73, 22.348], [7.396, 1.815, 17.851], [7.238, 2.262, 15.922], [5.18, 7.328, 14.686], [5.664, 9.686, 19.78], [0.358, 5.458, 20.13], [2.327, 9.578, 19.716], [3.89, 7.163, 23.873], [3.893, 4.358, 23.819], [2.14, 4.075, 19.816], [0.312, 1.44, 18.031], [0.388, 9.604, 23.818], [3.891, 5.732, 22.348], [1.866, 4.555, 16.212], [7.392, 5.405, 20.284], [7.397, 1.917, 23.888], [3.893, 0.485, 22.36], [0.394, 4.36, 23.815], [7.496, 6.776, 18.717], [5.647, 9.572, 21.869], [2.144, 6.852, 22.05], [5.647, 3.067, 23.454], [2.146, 1.599, 22.065], [0.456, 5.896, 16.442], [5.642, 6.846, 22.057], [9.393, 7.836, 19.049], [2.14, 9.575, 21.864], [9.145, 4.324, 21.864], [2.146, 3.071, 23.45], [5.646, 1.596, 22.072], [4.088, 1.442, 17.83], [7.339, 2.998, 19.579], [9.144, 1.6, 22.068], [7.394, 0.482, 22.36], [1.594, 2.774, 17.014], [1.162, 4.711, 14.269], [8.983, 5.426, 18.222], [2.142, 8.315, 23.443], [0.28, 0.204, 16.108], [5.541, 4.119, 19.591], [0.392, 5.734, 22.342], [7.397, 4.358, 23.822], [9.137, 9.575, 21.867], [9.128, 4.003, 19.636], [0.279, 6.588, 18.356], [0.393, 7.164, 23.869], [10.442, 3.076, 12.576], [6.845, 1.172, 14.243], [8.956, 0.3, 18.114], [6.739, 7.754, 17.225], [6.306, 4.673, 15.138], [2.377, 10.395, 13.333], [8.436, 1.599, 12.989], [2.228, 0.395, 18.192], [3.85, 9.938, 11.949], [10.308, 9.07, 14.089], [0.175, 0.094, 12.154], [3.804, 6.786, 18.299], [3.585, 5.634, 15.911], [4.124, 8.414, 19.565], [9.251, 2.782, 17.907], [10.366, 6.923, 14.66], [7.138, 8.007, 15.29], [2.372, 9.938, 15.406], [8.304, 6.444, 14.598]]}, "structure_after_r2SCAN": {"cell_angstrom": [10.5, 10.5, 29.0], "elements": "O O Si O Si O O O O O Si Si O O O O O O O Si O O Si O O O O O Si O O O O Si O Si O Si O O Si O O O Si O O O Si O Si Si Si Si Si O O O O O O O O O Si Si Si Si O Si O Si O O O Hf O O O O O O O Hf Hf O O O O O Hf Hf O O O O O O Hf Hf O O Hf O Hf O O Hf Hf O Hf Hf O O Hf O Hf O O Hf O O O O O O Hf O Hf O O Hf O O O Hf O Hf Hf O O Hf Hf O O Lu O O Ba O O O Lu O Ba Lu O O O Lu Lu Lu O", "tags": "1110110010000111110001001100101010111010100110110100000000110000011111112122121211122221112122111121111112211221122212222121222211221112112221121111111111111111111", "positions_angstrom": [[2.311, 3.808, 11.934], [10.282, 4.694, 9.431], [2.256, 0.496, 9.35], [2.556, 7.418, 8.581], [2.376, 7.587, 14.948], [2.169, 8.733, 16.13], [2.048, 0.667, 7.754], [3.734, 3.728, 5.82], [1.257, 9.679, 9.683], [0.396, 8.59, 7.537], [4.088, 7.032, 8.231], [5.14, 9.681, 6.702], [4.251, 5.845, 7.143], [1.068, 7.491, 14.016], [7.118, 10.212, 14.94], [0.294, 5.537, 11.89], [0.374, 7.305, 9.914], [4.939, 8.381, 11.923], [7.866, 5.01, 7.432], [4.957, 4.532, 6.505], [5.914, 10.472, 7.903], [8.153, 0.047, 9.286], [1.022, 4.642, 8.394], [4.654, 8.32, 7.441], [6.392, 1.661, 10.404], [8.928, 8.524, 16.164], [7.579, 8.41, 7.732], [7.849, 2.363, 8.171], [0.913, 4.209, 12.621], [9.134, 9.117, 5.66], [8.209, 4.316, 12.121], [1.551, 3.405, 7.482], [7.093, 4.326, 9.782], [1.189, 8.236, 8.885], [5.813, 3.229, 12.637], [10.174, 5.965, 10.465], [6.559, 8.683, 10.018], [7.139, 3.821, 8.251], [4.177, 2.836, 10.498], [9.204, 5.132, 5.288], [2.645, 3.288, 10.446], [6.347, 9.361, 5.626], [3.873, 10.435, 6.029], [2.303, 4.565, 9.454], [8.704, 9.94, 15.34], [7.524, 7.031, 5.545], [6.282, 6.229, 11.454], [1.774, 1.923, 10.034], [2.306, 0.413, 6.17], [3.588, 0.004, 10.034], [7.704, 5.474, 5.883], [7.001, 9.549, 8.727], [0.225, 5.644, 5.676], [2.143, 3.384, 5.941], [7.676, 8.526, 6.107], [5.615, 3.677, 7.722], [6.231, 4.824, 5.476], [2.024, 1.841, 5.437], [4.81, 6.79, 9.608], [8.926, 2.172, 10.57], [0.423, 7.21, 5.22], [0.58, 5.734, 7.27], [1.295, 9.807, 5.505], [1.266, 4.502, 5.112], [0.193, 8.676, 5.945], [5.655, 7.556, 10.773], [7.482, 5.272, 11.035], [7.778, 1.588, 9.612], [8.631, 6.348, 10.606], [8.858, 2.844, 12.08], [4.946, 0.913, 12.478], [5.3, 2.222, 11.506], [7.779, 7.375, 21.688], [0.754, 5.844, 17.896], [6.03, 10.128, 23.462], [4.282, 8.839, 23.082], [2.56, 0.894, 19.859], [0.784, 4.855, 21.498], [2.498, 6.006, 19.869], [2.533, 2.445, 23.521], [2.456, 3.515, 19.314], [2.406, 1.781, 15.831], [0.342, 8.348, 18.496], [7.786, 3.596, 23.086], [-0.969, 1.011, 21.988], [4.287, 4.847, 21.502], [-0.965, 2.445, 23.515], [4.233, 3.505, 17.553], [-0.986, 10.951, 19.676], [6.042, 0.862, 19.898], [7.78, 8.84, 23.081], [7.569, 10.025, 19.398], [2.527, 10.129, 23.456], [6.031, 7.687, 23.509], [4.372, 0.899, 17.779], [4.36, 6.206, 17.992], [-0.864, 3.268, 19.561], [5.747, 8.918, 19.164], [6.031, 6.256, 21.982], [6.06, 2.252, 17.735], [6.095, 2.692, 15.805], [3.825, 7.782, 14.25], [4.284, 10.268, 19.436], [-0.995, 5.94, 19.776], [0.989, 9.994, 19.365], [2.528, 7.689, 23.508], [2.531, 4.884, 23.454], [0.736, 4.541, 19.447], [-1.022, 1.854, 17.898], [-0.973, 10.13, 23.453], [2.53, 6.258, 21.982], [0.827, 4.87, 16.063], [6.073, 5.972, 19.9], [6.035, 2.443, 23.523], [2.532, 1.011, 21.994], [-0.967, 4.886, 23.45], [6.208, 7.206, 18.23], [4.285, 10.098, 21.504], [0.782, 7.377, 21.684], [4.286, 3.593, 23.089], [0.784, 2.125, 21.7], [-0.755, 5.983, 15.926], [4.281, 7.371, 21.692], [8.057, 8.261, 18.658], [0.779, 10.101, 21.498], [7.784, 4.85, 21.499], [0.784, 3.597, 23.084], [4.284, 2.122, 21.707], [2.662, 2.103, 17.731], [6.011, 3.533, 19.347], [7.782, 2.126, 21.702], [6.033, 1.008, 21.995], [0.56, 3.305, 17.314], [1.001, 4.383, 14.175], [7.705, 5.846, 17.812], [0.78, 8.841, 23.078], [-0.924, 0.695, 15.936], [4.23, 4.705, 19.322], [-0.97, 6.26, 21.976], [6.036, 4.884, 23.457], [7.775, 10.1, 21.502], [7.851, 4.515, 19.348], [-1.065, 7.08, 17.772], [-0.968, 7.69, 23.504], [10.447, 2.942, 12.34], [6.449, 1.659, 14.078], [7.629, 0.706, 17.792], [5.859, 7.556, 16.338], [5.024, 5.124, 15.419], [1.864, 10.416, 13.244], [8.293, 1.741, 13.064], [0.937, 0.76, 17.837], [3.53, 9.938, 12.094], [9.421, 9.483, 13.937], [-0.245, -0.026, 11.858], [2.405, 7.258, 17.97], [2.449, 6.164, 15.887], [2.799, 8.976, 19.109], [7.968, 3.183, 17.734], [9.382, 7.308, 14.315], [5.96, 8.325, 14.421], [1.28, 10.618, 15.353], [7.37, 6.981, 13.943]]}, "run_times": ["melt and quench of 2 cells with the learned potential PET-MAD, 64 runs (163 atoms): 1,997 to 6,034 s each on 4 vCPUs (AMD EPYC, Intel Xeon).", "r²SCAN relaxation, 128 runs (163 atoms): 150 to 2,032 s each on 16 vCPUs (AMD EPYC, Intel Xeon).", "HSE06 single point, 4 runs (163 atoms): 460 to 1,134 s each on 16 vCPUs (AMD EPYC, Intel Xeon)."]}